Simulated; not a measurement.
{"formula": "CaPt2O6", "space_group": "P-31m", "property": "Bader charges", "method": {"name": "r²SCAN, with Bader's analysis of the density", "program": "our DFT code", "known_error": "In our tests on over 100 crystals, our DFT code's and VASP's mean charges of an element differed by 0.01 e in the median, and by about 0.3 e at most, in perchlorates, where our DFT code's match a calculation with all the electrons."}, "notes": ["A Bader charge is not an oxidation state: in a salt it's usually smaller, and in an alloy it also counts how the atoms share the space.", "Our own script averages the atoms' charges, and gives any maximum of the density on a bond between two like atoms of a non-metal or metalloid to those atoms.", "Electrons between the atoms, as in an electride, count as an atom's unless the density has a maximum there.", "The values leave out spin–orbit coupling.", "The remaining notes are on the crystal's structure and ground state.", "Without a U, r²SCAN can turn an insulating oxide or halide with moments into a metal.", "The magnetic orders were compared without spin–orbit coupling, which is strong on Pt, and can change which is lowest.", "r²SCAN can give a metal moments that are too large, or that the real one lacks, and can choose the wrong order."], "caution": "The crystal's structure or ground state is in some doubt; see the notes after the results.", "values": {"mean_charges_e": {"Ca": 1.67, "Pt": 1.83, "O": -0.89}, "mean_basin_volumes_Å3": {"Ca": 12.2, "Pt": 12.0, "O": 13.3}}, "structure": {"cell": {"a": 5.222, "c": 4.921}, "sites": [["Ca", "1a", 0, 0, 0], ["Pt", "2d", "1/3", "2/3", 0.5], ["O", "6k", 0.3639, 0, 0.2847]], "relaxed_in": "r²SCAN", "starting_structure": "a calculated one from the Alexandria database"}, "ground_state": {"method": "r²SCAN", "program": "our DFT code", "energy_above_hull_meV_per_atom": 80, "magnetic_order": "ferromagnetic"}, "notes_on_the_results": {"notes": ["The remaining notes are on the crystal's structure and ground state.", "The Pt ions lie on a symmetry axis and, by a rough count from the net moment, may have their d level partly filled. Uniform strains that split it led to no clearly lower state, but no run started from a Jahn–Teller distortion that alternates from ion to ion. So r²SCAN could have missed a gap that needs such a distortion, or an order of the orbitals or charges.", "Spin–orbit coupling takes the ground state's density of states at the Fermi level from 0.63 to 0.79 per eV per atom. So large a change may come from a sharp peak, and is then unreliable."]}, "run_times": {"this_property": ["Our DFT code, r²SCAN single point with Bader charges (9 atoms, 10×10×10 k-mesh, spin-polarised): 22 s on 16 vCPUs (AMD EPYC)."]}}